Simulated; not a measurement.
{"formula": "NaBi2OsO6", "space_group": "R3", "property": "a calculation that gave no result", "of": {"calculation": "magnetocrystalline anisotropy", "settings": {"functional": "r2SCAN", "self-consistent": false}}, "method": {"name": "magnetocrystalline anisotropy, for the crystal as relaxed in r²SCAN", "program": "dft"}, "notes": ["The remaining notes are on the crystal's structure and ground state.", "With spin–orbit coupling a gap in r²SCAN is usually too narrow, so it needn't be nearer the real one than the gap without.", "The magnetic orders were compared without spin–orbit coupling, which is strong on Os, and can change which is lowest.", "r²SCAN can choose the wrong magnetic order, or give one to a crystal that really has none."], "caution": "The crystal's structure or ground state is in some doubt; see the notes after the results.", "structure": {"cell": {"a": 5.753, "c": 14.374}, "sites": [["Na", "3a", 0, 0, 0], ["Bi", "3a", 0, 0, 0.2203], ["Bi", "3a", 0, 0, 0.7253], ["Os", "3a", 0, 0, 0.5137], ["O", "9b", 0.0337, 0.7558, 0.6023], ["O", "9b", 0.0791, 0.3419, 0.1119]], "relaxed_in": "r²SCAN", "starting_structure": "a calculated one from the Alexandria database"}, "ground_state": {"method": "r²SCAN", "program": "dft", "energy_above_hull_meV_per_atom": 35, "magnetic_order": "antiferromagnetic"}, "notes_on_the_results": {"notes": ["The anisotropy is not settled, since second variation couldn't be solved, and self-consistent runs alone aren't made for an order of so low a symmetry. The finest k-mesh has 32 points, with a smearing of 0.05 eV.", "The remaining notes are on the crystal's structure and ground state.", "In its magnetic order, a distortion strains the crystal by up to 0.3% and shifts atoms by up to 0.02 Å, which is averaged out in the structure that is given.", "Without a U, the gap in r²SCAN of a compound with moments on an open d shell can be several times too narrow."]}, "run_times": {"this_calculation": ["r²SCAN single point with force-theorem magnetic anisotropy, stopped by an error (20 atoms, 32 k-points, spin-polarised): 86 s on 16 vCPUs (Intel Xeon).", "r²SCAN single point (20 atoms, 32 k-points, spin-polarised): 44 s on 16 vCPUs (Intel Xeon).", "pymatgen, Ewald sums of magnetic dipoles: 2 s on 4 vCPUs (AMD EPYC).", "Together these used 35 vCPU-minutes."]}}